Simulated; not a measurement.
{"formula": "KFe(CO3)(PO4)", "space_group": "P2_1", "property": "effective masses", "method": {"name": "r²SCAN+U without spin–orbit coupling or phonons, as the bare bands' conductivity masses, averaged over each edge's carriers at 300 K", "program": "The DFT code and BoltzTraP2 26.3.1"}, "notes": ["A carrier's mass is the harmonic mean over directions.", "The distance to the next band is the least at one k-point, among the states within 0.1 eV of the edge.", "The masses are averaged over magnetic domains.", "The moments are held in their order, which a real crystal may have lost at 300 K. Another order, even of nearly the same energy, can halve or double a heavy mass.", "Values are capped at 50 mₑ. A heavier mass is only rough, and the interpolation's noise can make it far too light.", "These masses can depend strongly on the U, and with the same U two codes differed by a quarter in one of our tests. Real carriers in such a crystal may hop as small polarons, which are left out.", "The remaining notes are on the crystal's structure and ground state.", "In our tests on oxides, the gap in r²SCAN with a U missed measured ones by 0.5 eV on average, and was about as often too wide as too narrow.", "r²SCAN+U can choose the wrong magnetic order, or give one to a crystal that really has none."], "caution": "Some of these results are doubtful; see the notes after them.", "values": {"electron_mass_mₑ": "over 50", "electron_masses_by_direction_mₑ": {"at 7° from a": 38, "at 7° from the normal to the ab plane": "over 50", "along b": "over 50"}, "electron_density_of_states_mass_mₑ": 15, "effective_density_of_conduction_states_at_300_K_per_cm3": 1.5e+21, "distance_to_the_next_conduction_band_of_its_spin_eV": 0.0, "hole_mass_mₑ": 2.4, "hole_masses_by_direction_mₑ": {"along b": 0.83, "along a": 22, "normal to the ab plane": "over 50"}, "hole_density_of_states_mass_mₑ": 6.7, "effective_density_of_valence_states_at_300_K_per_cm3": 4.4e+20, "distance_to_the_next_valence_band_of_its_spin_eV": 0.04}, "structure": {"cell": {"a": 5.17, "b": 6.394, "c": 10.278, "beta": 91.71}, "sites": [["K", "2a", 0.244, 0, 0.2697], ["Fe", "2a", 0.2081, 0.8833, 0.8697], ["C", "2a", 0.2853, 0.8758, 0.632], ["P", "2a", 0.2822, 0.3775, 0.9394], ["O", "2a", 0.0578, 0.872, 0.6796], ["O", "2a", 0.1326, 0.3735, 0.0662], ["O", "2a", 0.2155, 0.1889, 0.8537], ["O", "2a", 0.2208, 0.5698, 0.8553], ["O", "2a", 0.3253, 0.8757, 0.5141], ["O", "2a", 0.4246, 0.8788, 0.0239], ["O", "2a", 0.4686, 0.8778, 0.7201]], "relaxed_in": "r²SCAN+U (U = 2.5 eV on Fe)", "starting_structure": "a calculated one from the Materials Project"}, "ground_state": {"method": "r²SCAN+U", "program": "dft", "energy_above_hull_meV_per_atom": 85, "magnetic_order": "antiferromagnetic"}, "notes_on_the_results": {"notes": ["Electrons: 37.8 mₑ at 7° from a, 56 at 7° from the normal to the ab plane and 14000 along b, with a harmonic mean of 68. Their density-of-states mass, with all bands and valleys, is 15.4 mₑ. At the edge's own wavevector, the next band of its spin lies 0.04 eV higher. Among the states within 0.1 eV of the edge, that vertical distance falls to zero.", "Holes: 0.83 mₑ along b, 22.5 along a and over 2600 normal to the ab plane, with a harmonic mean of 2.41. Their density-of-states mass, with all bands and valleys, is 6.71 mₑ. At the edge's own wavevector, the next band of its spin lies 0.11 eV lower. Among the states within 0.1 eV of the edge, that vertical distance falls to about 0.04 eV.", "The gap of these bands, 0.40 eV, is well under HSE06's, 1.33, but HSE06 can overstate the gaps of such compounds, so either may be the nearer.", "The real crystal may be a metal, without these band edges.", "The magnetic cell is twice as large as the crystal's primitive cell. That folds the bands, so the next band can be the same one, brought from another wavevector.", "The remaining notes are on the crystal's structure and ground state.", "The crystal's relaxation moved far from the starting structure.", "Started from a learned potential's guess instead, DFT relaxes the crystal into another form, with space group P-1 and 13.18 Å³ per atom, which is 18 meV per atom lower, and which the energy above the hull doesn't count.", "Another structure of this formula, one from the Materials Project in space group P2_1 too, with much the same sites but 12% smaller in volume, lies 10 meV per atom below the crystal."], "on_the_method": {"known_error": "We have no test on magnets or on bands as narrow as its electrons', whose masses depend strongly on the functional and the U, and whose real carriers often hop as small polarons."}}, "run_times": {"this_property": ["r²SCAN+U single point with band energies, 6 runs (44 atoms, 60 k-points, spin-polarised): from 2.4 min (bands at 1 k-point) to 19 min (bands at 320 k-points) on 16 vCPUs (Intel Xeon), summing to 53 min.", "BoltzTraP2, band interpolation and Boltzmann transport (44 atoms, 14 bands, 545 irreducible k-points): 5 s on 4 vCPUs (AMD EPYC).", "Together these used 14 vCPU-hours."]}}